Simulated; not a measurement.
{"formula": "Co4Zn3", "space_group": "I4/mmm", "property": "magnetocrystalline anisotropy and orbital moments", "method": {"name": "r²SCAN with spin–orbit coupling, in the projected form, by second variation, summed by tetrahedra", "program": "dft", "known_error": "On 20 ferromagnetic metals in our tests, given their measured structures and orders, it had the measured easy direction for 16 and the anisotropy constant within a factor of two for 10, but another order can reverse its sign. r²SCAN has no unique form for spins that can tilt. On 60 random magnets with small cells, in the DFT code but with smearing, older PAW data and coarser k-meshes, the spin–orbit part in its multicollinear form, which we trust less, differed from the projected form's by a median of 21%, and had the other sign for 6. In the projected form, second variation came within 10% of self-consistent runs for 56 of the 58 of those that had both."}, "notes": ["The anisotropy field is 2K/M, the magnetic hardness is √(K/μ₀M²), and the bound on the energy product is for a coercivity as large as that field.", "The anisotropy is for 0 K, and includes the dipolar energy. We haven't tested the orbital moments against measurements.", "An element's sites are numbered as they come in the structure.", "The remaining notes are on the crystal's structure and ground state.", "r²SCAN puts the magnetic metals Cr, Fe and Co too low in energy beside many of their compounds, so one that has been made can seem unstable, most of all where that element is among its competing phases.", "r²SCAN can give a metal moments that are too large, or that the real one lacks, and can choose the wrong order."], "structure": {"cell": {"a": 2.627, "c": 24.105}, "sites": [["Co", "4e", 0, 0, 0.1358], ["Co", "4e", 0, 0, 0.4268], ["Zn", "2a", 0, 0, 0], ["Zn", "4e", 0, 0, 0.2912]], "relaxed_in": "r²SCAN", "starting_structure": "a calculated one from the Alexandria database"}, "values": {"anisotropy_constant_MJ_per_m3": 0.68, "anisotropy_energy_meV_per_magnetic_atom": 0.088, "easy_axis": "c", "direction_is_clear_of_the_k_point_error": true, "anisotropy_field_T": 1.8, "magnetic_hardness_parameter": 0.99, "bound_on_the_energy_product_kJ_per_m3": 173, "spin_magnetisation_T": 0.93, "orbital_moments_μB": {"spins along c": {"Co1": 0.08, "Co2": 0.08}, "spins along a": {"Co1": 0.076, "Co2": 0.076}}}, "ground_state": {"method": "r²SCAN", "program": "dft", "energy_above_hull_meV_per_atom": 58, "magnetic_order": "ferromagnetic"}, "notes_on_the_results": {"notes": ["Spin–orbit coupling is added to the collinear state by second variation. In r²SCAN the spin moments within atomic spheres are Co1 1.79, Co2 1.79, Zn1 −0.05 μB.", "The easy axis is c. Spins at right angles to it, along a, cost 0.088 meV per magnetic atom more, so K = 0.68 MJ/m³, to within about 0.03 from the k-points and how they are summed.", "In meV per magnetic atom, the energy along a less that along c is made of +0.124 from spin–orbit coupling in second variation with smearing, −0.007 from removing the smearing and −0.029 from the dipolar fields between the atoms (without a sample's shape). Half the change in each element's spin–orbit energy is Co +0.118, Zn +0.006. That splits what two elements cause together equally between them, and would add up to the first part if second order were exact.", "Orbital moments are means over a site's atoms, projected on orthogonalised (Löwdin) atomic orbitals, in second variation, and positive where parallel to the atom's spin.", "The dipolar part is summed over the spin density of the run without spin–orbit coupling. It leaves out each atom's field on itself, taking an atom to be all the points that lie nearest to it. With touching spheres as the atoms, it would be −0.028 meV per magnetic atom, in place of −0.029.", "In its projected form, r²SCAN sees the spin density only along the direction that is being tested, so a tilt of the spins away from that direction has no exchange field.", "The finest k-mesh has 5,400 points. The directions' energies are summed on it by tetrahedra, which have no smearing but converge more slowly with the k-mesh. The density, the spin and orbital moments and the elements' shares have a Gaussian smearing of 0.1 eV. The PAW data and the cutoff, of 561 eV, are the defaults of the DFT code."]}, "run_times": {"this_property": ["r²SCAN single point (7 atoms, 675 k-points, spin-polarised): 37 s on 4 vCPUs (Intel Xeon).", "NumPy and SciPy, dipolar sum over the spin density: 5 s on 4 vCPUs (Intel Xeon).", "r²SCAN single point with force-theorem magnetic anisotropy, continued from the converged state (7 atoms, 675 k-points, 5,400-point k-mesh for the non-self-consistent bands, spin-polarised): 5.7 min on 4 vCPUs (Intel Xeon).", "Together these used 25 vCPU-minutes."]}}